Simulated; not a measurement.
{"formula": "Pd3Pb", "space_group": "Pm-3m", "property": "relaxed structure and ground state", "method": {"name": "PBE0", "program": "dft", "in_general": "The crystal is relaxed with density functional theory in a plane-wave PAW code, using PBE0, a hybrid functional with a quarter of exact exchange, with spin. DFT starts from a learned potential's guess (PET-MAD or PET-OMat) where that lies near the starting structure, and from the starting structure too where the guess goes far. A few collinear magnetic orders are tried wherever a moment survives, and the relaxation keeps the starting symmetry unless such an order lowers it. All this is at 0 K, for perfectly ordered crystals, without zero-point energy, spin–orbit coupling, a Hubbard U or long-range dispersion forces. Here r²SCAN relaxes each crystal first and searches its magnetic orders. PBE0 then relaxes it again on a coarser k-mesh, and its energy is corrected to the usual mesh by the change that r²SCAN shows between the two. In HSE06, where we tested it, that leaves an error of about 2 meV per atom in an insulator, and up to 20 in a metal. Where both functionals give a crystal no moments and a gap of over 0.15 eV, and r²SCAN shows that the coarser mesh displaces its structure, that is corrected in the same way."}, "notes": ["PBE0 began from r²SCAN's result, and ran on a coarser k-mesh. Its energy is corrected to the usual mesh by the change that r²SCAN shows between the two, which in a metal leaves it uncertain by 5 to 20 meV per atom."], "values": {"volume_Å3_per_atom": 16.8, "density_g_per_cm3": 13.01, "formation_energy_eV_per_atom": -0.484, "band_gap_eV": 0.0, "magnetic_order": "none"}, "structure": {"cell": {"a": 4.065}, "sites": [["Pd", "3c", 0, 0.5, 0.5], ["Pb", "1a", 0, 0, 0]], "relaxed_in": "PBE0", "starting_structure": "a measured one from the Crystallography Open Database", "before_relaxation": {"space_group": "Pm-3m", "cell": {"a": 4.014}, "sites": [["Pd", "3c", 0, 0.5, 0.5], ["Pb", "1a", 0, 0, 0]]}}, "measured": ["Measured at an unlisted temperature: a = 4.014 Å (Zeitschrift für Metallkunde 37, 137, 1946; COD 1538795). Cells that old were often given in kX units, and so may be 0.2% too short. The relaxed volume is 3.9% larger."], "notes_on_the_results": {"notes": ["Relaxed Pd₃Pb: space group Pm-3m, 4 atoms in the primitive cell, 16.80 Å³ per atom, 13.01 g/cm³", "Neighbours: Pd has 8 Pd at 2.87 Å and 4 Pb at 2.87 Å [cuboctahedron]. Pb has 12 Pd at 2.87 Å [cuboctahedron].", "Formation energy: −0.484 eV per atom, from fcc Pd (space group Fm-3m, ferromagnetic in the lowest state that our search found in PBE0, unlike the real metal) and fcc Pb (space group Fm-3m).", "Magnetism: no moments. No lower state with moments came from a search in r²SCAN, or from a start with high spins in PBE0.", "r²SCAN had relaxed the crystal to 16.87 Å³ per atom.", "Band gap (PBE0): none, so it is a metal."]}, "run_times": {"this_calculation": ["r²SCAN single point, 6 runs (4 atoms): from 2 s (500 k-points, light settings) to 6 s (3,456 k-points) on 4 vCPUs (AMD EPYC), summing to 20 s.", "r²SCAN relaxation, 2 runs (4 atoms): 9 s (9×9×9 k-mesh, 5 steps) and 9 s (3,456 k-points, 2 steps) on 4 vCPUs (AMD EPYC).", "PBE0 single point, 3 runs (4 atoms, 500 k-points): from 42 s to 2.0 min (spin-polarised) on 16 vCPUs, summing to 4.7 min.", "PBE0 relaxation (4 atoms, 500 k-points, 4 steps): 55 s on 16 vCPUs (AMD EPYC).", "Together these used 92 vCPU-minutes."]}}